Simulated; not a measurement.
{"formula": "NaSrSmCl6", "space_group": "P-31c", "property": "effective masses", "method": {"name": "r²SCAN+rVV10 without spin–orbit coupling or phonons, as the bare bands' conductivity masses, averaged over each edge's carriers at 300 K", "program": "Our DFT code and BoltzTraP2 26.3.1"}, "notes": ["A carrier's mass is the harmonic mean over directions.", "The distance to the next band is the least at one k-point, among the states within 0.1 eV of the edge.", "Real 4f levels, which are left out, can lie within the gap, and then take the place of a band edge.", "The remaining notes are on the crystal's structure and ground state.", "Sm is calculated as trivalent, with its 4f electrons held in the core, so their moment and levels are left out. Its PAW file is pslibrary's, regenerated with an added f projector that was set by agreement with VASP.", "Sm's empty 4f level may really lie below the conduction band, and narrow the gap.", "The gap in r²SCAN+rVV10 is usually too narrow, unless a real 4f level lies inside it."], "caution": "Some of these results are doubtful; see the notes after them.", "structure": {"cell": {"a": 6.944, "c": 12.464}, "sites": [["Na", "2c", "1/3", "2/3", 0.25], ["Sr", "2b", 0, 0, 0], ["Sm", "2d", "2/3", "1/3", 0.25], ["Cl", "12i", 0.0062, 0.351, 0.6281]], "relaxed_in": "r²SCAN+rVV10", "starting_structure": "a calculated one from the Alexandria database"}, "values": {"electron_mass_mₑ": 2.4, "electron_masses_by_direction_mₑ": {"in the ab plane": 2.0, "along c": 3.6}, "electron_density_of_states_mass_mₑ": 4.3, "effective_density_of_conduction_states_at_300_K_per_cm3": 2.3e+20, "conduction_bottom_at": "M", "distance_to_the_next_conduction_band_eV": 0.0, "hole_mass_mₑ": 4.0, "hole_masses_by_direction_mₑ": {"in the ab plane": 14, "along c": 1.6}, "hole_density_of_states_mass_mₑ": 5.6, "effective_density_of_valence_states_at_300_K_per_cm3": 3.4e+20, "valence_top_at": "Γ", "distance_to_the_next_valence_band_eV": 0.01}, "ground_state": {"method": "r²SCAN+rVV10", "program": "our DFT code", "energy_above_hull_meV_per_atom": 55, "magnetic_order_without_4f_moments": "none"}, "notes_on_the_results": {"on_the_method": {"known_error": "We have no test on bands as narrow as its holes', whose masses depend strongly on the functional, and whose real carriers often hop as small polarons."}}, "run_times": {"this_property": ["Our DFT code, r²SCAN+rVV10 single point with band energies, 5 runs (18 atoms, 32 k-points): from 19 s (bands at 147 k-points) to 47 s (bands at 320 k-points) on 16 vCPUs (Intel Xeon), summing to 2.5 min.", "BoltzTraP2, band interpolation and Boltzmann transport (18 atoms, 16 bands, 327 irreducible k-points): 8 s on 4 vCPUs (AMD EPYC).", "Together these used 40 vCPU-minutes."]}}